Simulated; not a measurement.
{"formula": "KZn4P3", "space_group": "R-3m", "property": "point defect", "of": {"defect": "interstitial P"}, "method": {"name": "DD-RSH-CAM supercell at one k-point, with the atoms held where r²SCAN left them after a search in PBEsol, and corrected for its size", "program": "VASP 6.6.1, with our DFT code for the band gap and the permittivities, and pydefect 0.10.1 for the correction"}, "notes": ["Charges from −1 to −3 were calculated, in a supercell of 56 atoms whose images lie 10.6 Å apart. There, at one mean-value k-point, away from Γ, VASP relaxed nine defect structures with PBEsol, and then, with r²SCAN, the best at each charge that the defect held. A relaxation stops, often at its first step in the second functional, once it is predicted to gain under 4 meV more in the first or 8 meV in the second, and that gain is counted. One that runs out of steps may have up to 50 meV left. The size correction (after Kumagai and Oba) uses a static permittivity of 18 to 29 by axis.", "Only its likeliest places were calculated, so a lower one may have been missed. Only the nearest neighbours are listed, so longer bonds may be left out.", "A shallow level's depth isn't the hybrid's own, since the model takes its mass and permittivity from the study in r²SCAN."], "caution": "Some of these results are doubtful; see the notes after them.", "values": {"host_band_gap_eV": 1.41, "stable_charges": [0, -1], "further_charges_may_be_stable": true, "transition_levels": [{"charges": "0/-1", "above_valence_band_eV": 0.01, "below_conduction_band_eV": 1.4, "kind": "shallow acceptor"}]}, "structure": {"cell": {"a": 4.015, "c": 34.23}, "sites": [["K", "3a", 0, 0, 0], ["Zn", "6c", 0, 0, 0.1964], ["Zn", "6c", 0, 0, 0.4134], ["P", "3b", 0, 0, 0.5], ["P", "6c", 0, 0, 0.265]], "relaxed_in": "r²SCAN", "starting_structure": "a measured one from the Crystallography Open Database"}, "ground_state": {"method": "r²SCAN", "program": "our DFT code", "energy_above_hull_meV_per_atom": 0, "magnetic_order": "none"}, "notes_on_the_results": {"notes": ["VASP then ran DD-RSH-CAM on one of the defect's structures and on the perfect cell, with the atoms held. Those are the states that were stable in r²SCAN or might become so, and the hybrid hasn't tested any other charge. The valence-band top is the perfect cell's highest level, moved by r²SCAN's step from its k-point to the true top, and the gap of 1.4 eV is DD-RSH-CAM's by our DFT code. DD-RSH-CAM's share of exact exchange falls from 100% at short range to 11% at long range, which is the inverse of the crystal's electronic permittivity, and is half way between at 0.4 Å.", "As the Fermi level rises through the gap, the defect's charge goes from 0 to −1. (0/−1) is shallow: no supercell had that charge, and a hydrogen-like model with a calculated band mass of 0.47 free-electron masses binds it by roughly 0.011 eV. No positive state was found to be stable in the gap.", "Counting from the valence-band top, the study from r²SCAN's energies, in HSE06's gap of 1.2 eV, has (0/−1) shallow, about 0.011 eV from the valence-band top by a hydrogen-like model.", "At a charge of −1, it has 1 P at 2.07 Å and 3 Zn at 2.32 to 2.36 Å, and one P atom has moved 1.0 Å away from it.", "No run was made at a charge of 0, so a deeper state there isn't ruled out. No run was made at a positive charge, since the search stops where PBEsol shows no level of the defect's own for more holes, so such a state isn't ruled out.", "The remaining notes are on the crystal's structure and ground state.", "Learned potentials relaxed some other structures of this formula and put them higher, and DFT didn't calculate them, so one may still be lower.", "At its size, the gap in r²SCAN is typically 20 to 40% too narrow, by our tests, and can be under half the real one."], "on_the_method": {"known_error": "This sort of defect wasn't checked systematically, but donors' levels deeper than 0.1 eV were 0.4 eV from measured ones on average, and anion vacancies' 0.2 eV."}}, "run_times": {"this_property": ["Our DFT code, r²SCAN DFPT permittivity and Born charges with their ground state (8 atoms, 169 k-points, 512-point k-mesh for the density and further k-points of its own for the field's response): 44 s on 16 vCPUs (AMD EPYC).", "Our DFT code, RPA@r²SCAN dielectric matrix at one q-point with its ground state (8 atoms, 4 k-points, 665 empty bands, 150 eV screening cutoff): 12 s on 16 vCPUs (Intel Xeon).", "Our DFT code, DD-RSH-CAM single point (8 atoms, 98 k-points): 33 s on 16 vCPUs (Intel Xeon).", "Our DFT code, DD-RSH-CAM's screened stand-in single point with band energies (8 atoms, 98 k-points, bands at 1 k-point): 22 s on 16 vCPUs (AMD EPYC).", "Our DFT code, r²SCAN single point (8 atoms, 100 k-points): 7 s on 4 vCPUs (Intel Xeon).", "Our DFT code, HSE06 single point with band energies (8 atoms, 98 k-points, bands at 1 k-point): 18 s on 16 vCPUs (AMD EPYC).", "Our DFT code, r²SCAN single point with band energies (8 atoms, 98 k-points, bands at 4 k-points): 7 s on 4 vCPUs (Intel Xeon).", "Our DFT code, r²SCAN DFPT Γ-point phonons, permittivity and Born charges with their ground state (8 atoms, 169 k-points, 512-point k-mesh for the density and further k-points of its own for the field's response): 2.1 min on 16 vCPUs (Intel Xeon).", "pydefect, finite-size charge corrections, 13 runs: 2 to 3 s each on 4 vCPUs, summing to 35 s.", "Its runs, timed or not, include those on the perfect crystal, and the semilocal search for the defect's structures."]}}